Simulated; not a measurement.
{"formula": "Ca2FePdN", "space_group": "P4/mmm", "property": "Bader charges", "method": {"name": "r²SCAN, with Bader's analysis of the density", "program": "our DFT code", "known_error": "In our tests on over 100 crystals, our DFT code's and VASP's mean charges of an element differed by 0.01 e in the median, and by about 0.3 e at most, in perchlorates, where our DFT code's match a calculation with all the electrons."}, "notes": ["A Bader charge is not an oxidation state: in a salt it's usually smaller, and in an alloy it also counts how the atoms share the space.", "Our own script averages the atoms' charges, and gives any maximum of the density on a bond between two like atoms of a non-metal or metalloid to those atoms.", "Electrons between the atoms, as in an electride, count as an atom's unless the density has a maximum there.", "The remaining notes are on the crystal's structure and ground state.", "r²SCAN can give a metal moments that are too large, or that the real one lacks, and can choose the wrong order.", "r²SCAN puts the magnetic metals Cr, Fe and Co too low in energy beside many of their compounds, so this crystal's energy above the hull may be too high."], "values": {"mean_charges_e": {"Ca": 1.38, "Fe": 0.34, "Pd": -1.41, "N": -1.69}, "mean_basin_volumes_Å3": {"Ca": 13.2, "Fe": 17.6, "Pd": 32.2, "N": 14.4}}, "structure": {"cell": {"a": 4.982, "c": 3.647}, "sites": [["Ca", "2e", 0, 0.5, 0.5], ["Fe", "1a", 0, 0, 0], ["Pd", "1c", 0.5, 0.5, 0], ["N", "1b", 0, 0, 0.5]], "relaxed_in": "r²SCAN", "starting_structure": "a calculated one from the Alexandria database"}, "ground_state": {"method": "r²SCAN", "program": "our DFT code", "energy_above_hull_meV_per_atom": 47, "magnetic_order": "antiferromagnetic"}, "run_times": {"this_property": ["Our DFT code, r²SCAN single point with Bader charges (10 atoms, 8×8×8 k-mesh, spin-polarised): 10 s on 16 vCPUs (AMD EPYC)."]}}